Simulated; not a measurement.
{"formula": "Na5TcO4F2", "space_group": "Amm2", "property": "relaxed structure and formation energy", "method": {"name": "r²SCAN", "program": "dft", "known_error": "On oxides and halides in our tests, it missed measured formation enthalpies by 0.07 eV per atom and volumes by 1% on average. Its competing phases and elements may have used any of our builds. Put on one zero, their energies agreed within 0.13 meV per atom in nine of ten, but about one magnetic run in fifty ended in another state."}, "notes": ["A learned potential took the relaxation's first steps, and DFT finished it. No distortion of lower symmetry was looked for, except any that an order of spins or orbitals brings, so the crystal may be unstable against one.", "The hull is built from a list of measured and predicted phases of these elements, in the same method. Most of those were relaxed by a learned potential and then loosely by DFT, which in a few left the potential's cell as it was.", "In our tests the cohesive energies of 22 transition metals missed by 0.4 eV per atom on average, and a compound carries its elements' errors in proportion.", "The density takes Tc's mass number as 98.", "A label such as Na1 counts that element's sites, in the structure's order.", "The formation energy is relative to bcc Na, hcp Tc, O₂ molecules and F₂ molecules.", "Our list of phases has no other structure of this formula, so none was compared.", "Technetium has no stable isotope, so this crystal is radioactive.", "Its gap is called direct or indirect in the zone of the magnetic cell, which is twice as large as the crystal's primitive cell and folds its bands.", "r²SCAN can choose the wrong magnetic order, or give one to a crystal that really has none."], "caution": "Some of these results are doubtful; see the notes after them.", "structure": {"cell": {"a": 6.623, "b": 9.226, "c": 5.535}, "sites": [["Na", "2a", 0, 0, 0], ["Na", "8f", 0.2499, 0.1884, 0.4956], ["Tc", "2b", 0.5, 0, 0.0128], ["O", "4c", 0.2819, 0, 0.2173], ["O", "4e", 0.5, 0.16, 0.8168], ["F", "4d", 0, 0.1931, 0.7693]], "relaxed_in": "r²SCAN", "before_relaxation": {"source": "a calculated one from the Alexandria database", "space_group": "Amm2", "cell": {"a": 6.697, "b": 9.479, "c": 5.624}, "sites": [["Na", "2a", 0, 0, 0], ["Na", "8f", 0.2507, 0.1875, 0.4956], ["Tc", "2b", 0.5, 0, 0.0151], ["O", "4c", 0.2826, 0, 0.2212], ["O", "4e", 0.5, 0.1582, 0.8213], ["F", "4d", 0, 0.1914, 0.7694]]}}, "values": {"formation_energy_eV_per_atom": -2.113, "energy_above_hull_meV_per_atom": 63, "cohesive_energy_eV_per_atom": 4.18, "band_gap_eV": 1.64, "gap_is_direct": false, "least_direct_gap_eV": 1.65, "density_g_per_cm3": 3.09, "volume_Å3_per_atom": 14.09, "magnetic_order": "antiferromagnetic", "kind_of_order_is_decided_in_this_method": true, "net_moment_μB_per_formula_unit": 0.0, "dimensions_of_bonding": 3, "is_polar": true, "nearest_neighbours_Å": {"Tc–O": 1.83, "Na–F": 2.19}, "neighbours": {"Na1": "2 F at 2.19 Å and 2 O at 2.22 Å [NaF₂O₂ tetrahedron, angles 108 to 114°]", "Na2": "2 F at 2.24 and 2.35 Å and 3 O (1 at 2.33, 1 at 2.38 and 1 at 2.44 Å) [distorted NaF₂O₃ square pyramid; 1 more O at 3.13 Å]", "Tc": "4 O (2 at 1.83 and 2 at 1.84 Å) [TcO₄ tetrahedron, angles 104 to 111°]", "O1": "1 Tc at 1.84 Å and 3 Na (1 at 2.22 and 2 at 2.33 Å)", "O2": "1 Tc at 1.83 Å and 4 Na (2 at 2.38 and 2 at 2.44 Å)", "F": "5 Na (1 at 2.19, 2 at 2.24 and 2 at 2.35 Å)"}, "shortest_distances_of_other_pairs_Å": {"Na–Na": 2.99, "Na–Tc": 3.31}, "lowest_mixture_of_other_formulas": [{"formula": "Na4TcO5", "space_group": "P-1", "share_of_atoms": 0.417, "formation_energy_eV_per_atom": -1.772, "structure_is_by_analogy": true}, {"formula": "NaF", "space_group": "Fm-3m", "share_of_atoms": 0.333, "formation_energy_eV_per_atom": -2.951, "structure_is_from": "the Materials Project"}, {"formula": "Na2TcO3", "space_group": "C2/m", "share_of_atoms": 0.25, "formation_energy_eV_per_atom": -1.815, "structure_is_by_analogy": true}], "energy_above_that_mixture_meV_per_atom": 63}, "notes_on_the_results": {"notes": ["Through its 2 O and 2 F, Na1 shares corners with 12 Na (Na–F/O–Na 94 to 112°) and 2 Tc. Through its 3 O and 2 F, Na2 shares edges with 4 Na, and corners with 8 Na (Na–F/O–Na 94 to 153°) and 3 Tc. Through its 4 O, Tc shares corners with 14 Na.", "Without a U, the gap in r²SCAN of a compound with moments on an open d shell can be several times too narrow."]}, "run_times": {"relaxation_and_ground_state": ["The learned potential PET-MAD, first guess at the structure, which DFT may not use (12 atoms): 12 s on 4 vCPUs (Intel Xeon).", "r²SCAN single point, 9 runs: from 7 s (12 atoms, 64 k-points, spin-polarised, light settings) to 26 s (24 atoms, 32 k-points, spin-polarised, light settings) on 4 vCPUs, summing to 2.0 min.", "r²SCAN single point, 4 runs (spin-polarised): from 8 s (24 atoms, 32 k-points, light settings) to 32 s (24 atoms, 128 k-points) on 16 vCPUs (Intel Xeon), summing to 67 s.", "r²SCAN relaxation (12 atoms, 60 k-points, spin-polarised, 6 steps): 17 s on 16 vCPUs (Intel Xeon).", "r²SCAN single point with band energies, 3 runs (24 atoms, 128 k-points, spin-polarised): from 45 s (bands at 10 k-points) to 72 s (bands at 79 k-points) on 16 vCPUs (Intel Xeon), summing to 2.9 min.", "Together these used 78 vCPU-minutes."]}}